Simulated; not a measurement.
{"formula": "Ho(CH3ON)2(HCO2)3", "space_group": "C2", "property": "electric field gradients and quadrupole couplings", "method": {"name": "r²SCAN", "program": "our DFT code", "known_error": "In our tests on 74 crystals, 83 quadrupole couplings of various elements lay typically 10% from the measured ones, and within 25% four times in five, though small ones can be far off."}, "notes": ["The gradients are for atoms at rest. Vzz is the tensor's principal value of largest size. A coupling is the size of eQVzz/h, for the isotope's tabulated quadrupole moment Q (Stone, IAEA, INDC(NDS)-0833, 2021). A site's number counts its element's sites in the structure's order.", "Our tests had no ²H, and no ¹⁴N in a molecule. Where water or a CH₃, NH₃ or NH₄ group turns, a measured coupling is an average, and can be far smaller.", "Any hyperfine field from the 4f moments of Ho is left out.", "The remaining notes are on the crystal's structure and ground state.", "Another structure of this formula may hold other molecules, as an isomer does, and then isn't a form of the same compound.", "Ho is calculated as trivalent, with its 4f electrons held in the core, so their moment and levels are left out. Its PAW file is pslibrary's, regenerated with an added f projector that was set by agreement with VASP.", "The gap in r²SCAN is usually too narrow, but the 4f levels that are left out, above all Pr's and Tb's, can really lie inside a wide gap, and make the real one narrower still."], "caution": "The crystal's structure or ground state is in some doubt; see the notes after the results.", "structure": {"cell": {"a": 11.24, "b": 7.048, "c": 6.506, "beta": 108.93}, "sites": [["N", "4c", 0.151, 0, 0.9692], ["H", "2a", 0, 0.6039, 0], ["H", "4c", 0.0113, 0.978, 0.681], ["H", "4c", 0.1249, 0.1371, 0.9736], ["H", "4c", 0.1872, 0.148, 0.3881], ["H", "4c", 0.2197, 0.941, 0.0965], ["Ho", "2b", 0, 0.5179, 0.5], ["C", "2a", 0, 0.449, 0], ["C", "4c", 0.0884, 0.9002, 0.7979], ["C", "4c", 0.2386, 0.2195, 0.5421], ["O", "4c", 0.004, 0.3652, 0.831], ["O", "4c", 0.1116, 0.7322, 0.7652], ["O", "4c", 0.1473, 0.6857, 0.3713], ["O", "4c", 0.1755, 0.3309, 0.619]], "relaxed_in": "r²SCAN", "starting_structure": "a measured one from the Crystallography Open Database"}, "values": {"sites": {"N": {"Vzz_1e21_V_per_m2": -5.32, "asymmetry": 0.25, "Vzz_axis": "at 89° to the line to its nearest atom, an H", "isotope": "14N", "quadrupole_coupling_size_MHz": 2.63, "highest_NQR_line_MHz": 2.14}, "H1": {"Vzz_1e21_V_per_m2": 2.65, "asymmetry": 0.06, "isotope": "2H", "quadrupole_coupling_size_MHz": 0.183, "highest_NQR_line_MHz": 0.14}, "H2": {"Vzz_1e21_V_per_m2": 2.62, "asymmetry": 0.07, "isotope": "2H", "quadrupole_coupling_size_MHz": 0.181, "highest_NQR_line_MHz": 0.139}, "H3": {"Vzz_1e21_V_per_m2": 3.43, "asymmetry": 0.15, "isotope": "2H", "quadrupole_coupling_size_MHz": 0.237, "highest_NQR_line_MHz": 0.187}, "H4": {"Vzz_1e21_V_per_m2": 2.55, "asymmetry": 0.04, "isotope": "2H", "quadrupole_coupling_size_MHz": 0.176, "highest_NQR_line_MHz": 0.134}, "H5": {"Vzz_1e21_V_per_m2": 3.14, "asymmetry": 0.16, "isotope": "2H", "quadrupole_coupling_size_MHz": 0.217, "highest_NQR_line_MHz": 0.171}, "Ho": {"Vzz_1e21_V_per_m2": null}, "C1": {"Vzz_1e21_V_per_m2": 4.55, "asymmetry": 0.57}, "C2": {"Vzz_1e21_V_per_m2": 3.96, "asymmetry": 0.46}, "C3": {"Vzz_1e21_V_per_m2": 4.14, "asymmetry": 0.45}, "O1": {"Vzz_1e21_V_per_m2": -11.7, "asymmetry": 0.61, "isotope": "17O", "quadrupole_coupling_size_MHz": 7.22, "highest_NQR_line_MHz": 2.04}, "O2": {"Vzz_1e21_V_per_m2": -12.4, "asymmetry": 0.73, "isotope": "17O", "quadrupole_coupling_size_MHz": 7.68, "highest_NQR_line_MHz": 2.13}, "O3": {"Vzz_1e21_V_per_m2": -12.8, "asymmetry": 0.43, "isotope": "17O", "quadrupole_coupling_size_MHz": 7.95, "highest_NQR_line_MHz": 2.31}, "O4": {"Vzz_1e21_V_per_m2": -11.7, "asymmetry": 0.72, "isotope": "17O", "quadrupole_coupling_size_MHz": 7.21, "highest_NQR_line_MHz": 2.0}}}, "ground_state": {"method": "r²SCAN", "program": "our DFT code", "energy_above_hull_meV_per_atom": 121, "magnetic_order_without_4f_moments": "none"}, "notes_on_the_results": {"notes": ["In 10²¹ V/m², Vzz comes out as +4.79 (asymmetry 0.77) at Ho. That isn't given as a value, since the 4f electrons are frozen as a round shell, which leaves out their own gradient.", "By Löwdin's projections, N's p orbital along the axis of Vzz holds 1.57 electrons, and the two across it 1.30 each on average. These counts move charge from anions to cations, so they compare only between sites with like neighbours, and to about 0.03 electron. In our tests such counts followed large changes of a gradient, but not always those of about 10%.", "The remaining notes are on the crystal's structure and ground state.", "Another structure of this formula, one from the Materials Project in space group C222_1, lies 7 meV per atom below the crystal."]}, "run_times": {"this_property": ["Our DFT code, r²SCAN single point with electric field gradients (25 atoms, 180 k-points): 10 s on 16 vCPUs (AMD EPYC).", "Our DFT code, r²SCAN single point (25 atoms, 180 k-points): 16 s on 16 vCPUs (AMD EPYC).", "Together these used 6.9 vCPU-minutes."]}}